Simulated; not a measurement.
{"formula": "Sc2MgIn", "space_group": "Pmmm", "property": "Bader charges", "method": {"name": "r²SCAN, with Bader's analysis of the density", "program": "our DFT code", "known_error": "In our tests on over 100 crystals, our DFT code's and VASP's mean charges of an element differed by 0.01 e in the median, and by about 0.3 e at most, in perchlorates, where our DFT code's match a calculation with all the electrons."}, "notes": ["A Bader charge is not an oxidation state: in a salt it's usually smaller, and in an alloy it also counts how the atoms share the space.", "Our own script averages the atoms' charges, and gives any maximum of the density on a bond between two like atoms of a non-metal or metalloid to those atoms.", "Electrons between the atoms, as in an electride, count as an atom's unless the density has a maximum there."], "caution": "Some of these results are doubtful; see the notes after them.", "structure": {"cell": {"a": 3.255, "b": 4.33, "c": 6.437}, "sites": [["Sc", "2q", 0, 0, 0.2561], ["Mg", "1f", 0.5, 0.5, 0], ["In", "1h", 0.5, 0.5, 0.5]], "relaxed_in": "r²SCAN", "starting_structure": "a calculated one from the Alexandria database"}, "values": {"mean_charges_e": {"Sc": 1.08, "Mg": null, "In": -1.97}, "mean_basin_volumes_Å3": {"Sc": 15.9, "Mg": 20.2, "In": 37.1}, "electrons_outside_the_atoms_per_formula_unit": null}, "ground_state": {"method": "r²SCAN", "program": "our DFT code", "energy_above_hull_meV_per_atom": 43, "magnetic_order": "antiferromagnetic", "kind_of_order_is_decided_in_this_method": false}, "notes_on_the_results": {"notes": ["The density has maxima away from the nuclei, whose 0.17 electrons per formula unit belong to no atom.", "Some are so faint that a small change of the density could remove them. Mg has −0.03 e with them and about −0.19 without, so its charge is not settled.", "The remaining notes are on the crystal's structure and ground state.", "The crystal lies 43 meV per atom above another structure of this formula, one from OQMD in space group Cmcm.", "The magnetic order is undecided, since the lowest states are too close to rank with confidence. DFT often gives a metal weak moments that the real one lacks, so this one's may not be real."]}, "run_times": {"this_property": ["Our DFT code, r²SCAN single point with Bader charges (8 atoms, 1,120 k-points, spin-polarised): 40 s on 16 vCPUs (Intel Xeon)."]}}